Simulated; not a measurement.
{"material": "amorphous Zr₇₈Si₂₂ oxide", "family": "amorphous high-κ oxides", "design": {"base": "Zr", "second": "Si", "second_percent": 22, "third": null, "third_percent": 0, "fourth": null, "fourth_percent": 0, "nitrogen": 0}, "nominal_atomic_percent": {"O": 66.67, "Si": 7.33, "Zr": 26.0}, "method": "One cell of this glass, which learned potentials quenched from the melt and DFT then relaxed. One cell's values scatter about the glass's. Springs kept the hot anions from pairing. So fast a quench leaves more disorder than a real glass has, and the composition may really crystallise or unmix. VASP then calculated the cells in r²SCAN+rVV10 at one k-point, without spin. A cell counts as relaxed if no force is over 0.15 eV/Å. A learned potential proposes how the ions follow a strain or a field, and directions in which it slides are pinned. That can leave one cell's modulus a fifth too high. The moduli are Voigt's averages, an upper bound. Neighbours are counted within 1.32 times the cation's usual distance to its three nearest anions, and their means are over the cations. The mean bond length averages each kind of bond's median. The formation energy is from the elements' crystals and molecules, whose runs had their own cutoff and k-meshes, with no correction. The electrons' responses are plain r²SCAN's. The spectrum is of independent electrons on a finer mesh, with the empty bands raised by HSE06's shift. Tauc's line is fitted where α is 30,000 to 200,000 per cm, and no gap is given where it ends well below the cells' lowest transitions. The index is at 633 nm, from ε∞ in a finite field, with that spectrum's dispersion.", "check_against_measurements": {"summary": "Against measurements on dense films and bulk glasses of oxides and oxynitrides, this method's mean error, and its root-mean-square error in a change, were: density 1% low and 5% (45 cases); Young's modulus 18% low and 21% (29 cases); index 1% high and 3% (34 cases); dielectric constant κ 3% low and 37% (76 cases); Tauc gap 13% low and 23% (31 cases, and 1 with no value). Over amorphous materials of all sorts, they were 1% high and 2% for 50 bond lengths, and 1% high and 13% for 53 coordination numbers. No formation energy or thermal conductivity was compared.", "properties": {"density": {"bar": "met", "least_change_taken_as_resolved": "12%"}, "Young's modulus": {"bar": "missed, with an error in a change of 21% (23% among films), against a bar of 11% and 64% for predicting no change", "least_change_taken_as_resolved": "26%"}, "refractive index": {"bar": "missed, with an error in a change of 4.1% among films, against a bar of 3.5% and 19% for predicting no change", "least_change_taken_as_resolved": "7%"}, "dielectric constant κ": {"bar": "missed, with an error in a change of 37% (45% among films), against a bar of 15% and 90% for predicting no change", "least_change_taken_as_resolved": "57%"}, "Tauc gap": {"bar": "missed, with an error in a change of 23%, against a bar of 9% and 39% for predicting no change", "least_change_taken_as_resolved": "26%"}, "mean bond length": {"bar": "missed, with an error in a change of 2.7% among films, against a bar of 2% and 22% for predicting no change", "least_change_taken_as_resolved": "4%"}, "mean coordination number": {"bar": "missed, with an error in a change of 13% (15% among films), against a bar of 10% and 69% for predicting no change", "least_change_taken_as_resolved": "17%"}}}, "known_limit": "In the comparison with measurements, five of nine films with much La or Zr had a calculated κ of 1.6 to 1.8 times the measured one, though two of LaLuO₃ had a third too little. So a rise in κ that comes from adding either may not be real.", "atoms_in_the_cell": {"O": 66, "Si": 7, "Zr": 26}, "density_g_per_cm3": 4.887, "youngs_modulus_gpa": 126.296, "mean_coordination": 5.879, "mean_bond_length_angstrom": 2.066, "formation_energy_ev_per_atom": -3.498, "static_dielectric_constant": 19.118, "refractive_index": 2.068, "tauc_gap_ev": 5.325, "bulk_modulus_gpa": 99.971, "shear_modulus_gpa": 48.973, "electronic_dielectric_constant": 4.142, "hse06_gap_between_levels_at_gamma_ev": 5.263, "failures": [], "structure_from_the_learned_potential": {"cubic_cell_side_angstrom": 10.749, "positions_angstrom": {"O": [[7.295, 0.582, 5.645], [9.011, 6.103, 9.652], [5.84, 5.022, 10.068], [2.238, 8.245, 8.481], [3.885, 2.637, 3.455], [0.161, 4.879, 8.21], [1.221, 9.505, 4.786], [3.229, 1.277, 9.568], [6.385, 0.929, 9.659], [7.044, 7.775, 9.582], [7.88, 2.467, 2.889], [6.065, 2.781, 5.048], [3.173, 0.127, 1.352], [7.533, 9.006, 7.059], [7.793, 6.73, 3.781], [3.503, 1.828, 6.346], [7.792, 4.339, 0.607], [6.089, 7.212, 1.564], [8.843, 3.432, 9.005], [6.244, 10.226, 1.045], [4.737, 8.99, 3.083], [10.318, 0.584, 9.62], [5.571, 4.849, 2.622], [3.396, 6.492, 3.9], [2.626, 4.439, 6.834], [1.629, 0.955, 3.523], [7.239, 9.191, 3.24], [1.035, 2.431, 6.713], [8.24, 0.568, 8.107], [1.296, 9.695, 10.35], [8.327, 1.837, 0.241], [9.458, 4.748, 2.88], [8.791, 7.503, 1.517], [1.111, 3.823, 4.318], [1.022, 6.942, 0.081], [3.385, 4.064, 9.414], [5.448, 2.429, 0.779], [5.373, 5.741, 5.25], [2.232, 10.578, 7.479], [10.283, 8.119, 7.123], [5.529, 10.691, 7.178], [9.598, 8.743, 3.783], [0.899, 9.521, 2.085], [9.579, 8.868, 9.616], [7.722, 5.926, 7.213], [9.882, 5.921, 5.233], [1.023, 2.502, 9.173], [2.876, 7.846, 1.817], [10.649, 0.159, 6.937], [7.794, 4.391, 4.873], [2.265, 5.176, 1.934], [10.562, 4.357, 0.056], [6.152, 3.26, 8.015], [5.707, 0.651, 3.335], [1.524, 6.469, 5.892], [9.882, 1.12, 4.478], [4.311, 9.405, 9.73], [4.079, 8.058, 6.405], [9.239, 10.142, 1.269], [9.373, 3.064, 6.378], [3.526, 6.317, 10.153], [2.118, 2.96, 0.814], [3.494, 10.552, 4.89], [4.801, 5.685, 7.761], [0.835, 7.037, 3.273], [0.021, 1.752, 1.625]], "Si": [[8.361, 8.083, 2.996], [8.781, 5.421, 4.164], [7.211, 10.56, 7.082], [9.788, 4.718, 9.362], [5.969, 9.956, 2.617], [2.254, 6.615, 2.72], [4.466, 5.3, 9.282]], "Zr": [[7.228, 6.392, 0.211], [6.468, 4.616, 6.558], [10.1, 1.897, 7.932], [2.059, 2.894, 2.882], [10.354, 0.082, 2.881], [2.813, 8.228, 10.469], [8.236, 0.028, 10.295], [9.215, 3.285, 1.518], [6.85, 3.011, 9.908], [3.848, 9.45, 7.709], [5.419, 6.643, 3.327], [0.626, 4.538, 6.136], [8.268, 2.249, 4.916], [1.836, 4.845, 10.733], [10.501, 8.43, 0.676], [5.077, 1.034, 5.354], [4.744, 0.579, 0.011], [5.763, 2.912, 2.748], [2.778, 9.82, 3.06], [3.545, 6.193, 6.098], [1.364, 1.16, 10.678], [2.731, 2.675, 7.973], [1.597, 0.649, 5.665], [0.208, 7.801, 5.123], [8.413, 7.536, 8.117], [0.479, 9.497, 8.324]]}}, "structure_relaxed_by_dft": {"cubic_cell_side_angstrom": 10.719, "positions_angstrom": {"O": [[7.285, 0.584, 5.614], [8.996, 6.111, 9.669], [5.843, 4.998, 10.036], [2.215, 8.233, 8.417], [3.904, 2.64, 3.44], [0.201, 4.891, 8.252], [1.151, 9.524, 4.724], [3.211, 1.245, 9.528], [6.353, 0.91, 9.614], [7.013, 7.766, 9.588], [7.89, 2.417, 2.895], [6.061, 2.788, 5.018], [3.175, 0.107, 1.347], [7.476, 8.988, 7.045], [7.782, 6.715, 3.767], [3.461, 1.863, 6.271], [7.758, 4.301, 0.639], [6.157, 7.248, 1.61], [8.816, 3.442, 9.004], [6.25, 10.179, 1.027], [4.724, 8.959, 3.075], [10.294, 0.558, 9.613], [5.54, 4.865, 2.59], [3.368, 6.45, 3.882], [2.611, 4.429, 6.835], [1.651, 0.965, 3.484], [7.227, 9.193, 3.259], [0.996, 2.447, 6.735], [8.204, 0.575, 8.101], [1.301, 9.642, 10.318], [8.301, 1.803, 0.243], [9.458, 4.731, 2.853], [8.79, 7.471, 1.511], [1.106, 3.799, 4.338], [1.027, 6.895, 0.058], [3.409, 4.011, 9.375], [5.431, 2.414, 0.769], [5.392, 5.754, 5.229], [2.18, 10.601, 7.442], [10.236, 8.109, 7.104], [5.49, 10.699, 7.141], [9.566, 8.731, 3.766], [0.906, 9.494, 2.059], [9.528, 8.844, 9.598], [7.75, 5.884, 7.221], [9.862, 5.911, 5.21], [1.02, 2.507, 9.192], [2.878, 7.798, 1.783], [10.566, 0.178, 6.924], [7.79, 4.373, 4.831], [2.225, 5.138, 1.916], [10.522, 4.33, 0.089], [6.129, 3.236, 7.985], [5.671, 0.659, 3.298], [1.517, 6.468, 5.883], [9.961, 1.153, 4.519], [4.291, 9.384, 9.656], [4.056, 8.042, 6.354], [9.202, 10.094, 1.305], [9.32, 3.087, 6.403], [3.526, 6.281, 10.096], [2.143, 2.931, 0.809], [3.458, 10.503, 4.901], [4.808, 5.659, 7.72], [0.82, 7.041, 3.245], [0.028, 1.729, 1.626]], "Si": [[8.327, 8.07, 2.97], [8.772, 5.41, 4.129], [7.171, 10.553, 7.061], [9.764, 4.724, 9.37], [5.956, 9.928, 2.603], [2.234, 6.579, 2.694], [4.47, 5.259, 9.238]], "Zr": [[7.221, 6.361, 0.234], [6.475, 4.596, 6.528], [10.049, 1.9, 7.963], [2.074, 2.916, 2.868], [10.332, 0.037, 2.918], [2.827, 8.187, 10.401], [8.18, 10.69, 10.304], [9.211, 3.238, 1.511], [6.829, 2.982, 9.881], [3.805, 9.46, 7.629], [5.4, 6.657, 3.334], [0.619, 4.532, 6.143], [8.281, 2.244, 4.918], [1.823, 4.789, 10.656], [10.496, 8.372, 0.677], [5.034, 1.058, 5.31], [4.724, 0.565, 10.715], [5.781, 2.931, 2.723], [2.768, 9.789, 3.063], [3.533, 6.165, 6.077], [1.352, 1.125, 10.68], [2.724, 2.63, 7.953], [1.505, 0.698, 5.62], [0.196, 7.784, 5.126], [8.373, 7.535, 8.106], [0.461, 9.495, 8.302]]}}, "run_times": ["melt and quench on the learned potential PET-MAD-S 1.6 (with VASP's single points, to correct its pressure), 6 runs (99 to 102 atoms): 4,389 to 6,895 s each on 4 vCPUs (AMD EPYC, Intel Xeon).", "r²SCAN+rVV10 relaxation in VASP, 6 runs (99 to 102 atoms): 283 to 680 s each on 16 vCPUs (AMD EPYC, Intel Xeon).", "r²SCAN response to a field in VASP, 4 runs (99 to 102 atoms): 1,019 to 2,737 s each on 16 vCPUs (AMD EPYC, Intel Xeon).", "r²SCAN+rVV10 force constants in VASP, 4 runs (99 to 102 atoms): 545 to 965 s each on 16 vCPUs (AMD EPYC, Intel Xeon).", "r²SCAN+rVV10 elastic constants in VASP, 6 runs (99 to 102 atoms): 671 to 5,325 s each on 16 vCPUs (AMD EPYC, Intel Xeon).", "HSE06 levels in VASP, 4 runs (99 to 102 atoms): 140 to 299 s each on 16 vCPUs (AMD EPYC, Intel Xeon).", "r²SCAN optical spectrum in VASP, 4 runs (99 to 102 atoms): 771 to 959 s each on 16 vCPUs (AMD EPYC)."]}